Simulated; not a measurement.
{"formula": "Cs2VS3", "space_group": "Cmcm", "property": "Bader charges", "method": {"name": "r²SCAN+rVV10, with Bader's analysis of the density", "program": "our DFT code", "known_error": "In our tests on over 100 crystals, our DFT code's and VASP's mean charges of an element differed by 0.01 e in the median, and by about 0.3 e at most, in perchlorates, where our DFT code's match a calculation with all the electrons."}, "notes": ["A Bader charge is not an oxidation state: in a salt it's usually smaller, and in an alloy it also counts how the atoms share the space.", "Our own script averages the atoms' charges, and gives any maximum of the density on a bond between two like atoms of a non-metal or metalloid to those atoms.", "The remaining notes are on the crystal's structure and ground state.", "Without a U, the gap in r²SCAN+rVV10 of a compound with moments on an open d shell can be several times too narrow.", "r²SCAN+rVV10 can choose the wrong magnetic order, or give one to a crystal that really has none."], "caution": "The crystal's structure or ground state is in some doubt; see the notes after the results.", "structure": {"cell": {"a": 12.257, "b": 9.028, "c": 6.478}, "sites": [["Cs", "8g", 0.1576, 0.164, 0.25], ["V", "4c", 0, 0.5841, 0.25], ["S", "4c", 0, 0.8246, 0.25], ["S", "8e", 0.3758, 0, 0]], "relaxed_in": "r²SCAN+rVV10", "starting_structure": "a calculated one from the Alexandria database"}, "values": {"mean_charges_e": {"Cs": 0.8, "V": 1.59, "S": -1.07}, "mean_basin_volumes_Å3": {"Cs": 36.8, "V": 9.8, "S": 31.9}}, "ground_state": {"method": "r²SCAN+rVV10", "program": "our DFT code", "energy_above_hull_meV_per_atom": 27, "magnetic_order": "ferromagnetic", "kind_of_order_is_decided_in_this_method": false}, "notes_on_the_results": {"notes": ["The remaining notes are on the crystal's structure and ground state.", "The magnetic order is undecided, since the lowest states are too close to rank with confidence."]}, "run_times": {"this_property": ["Our DFT code, r²SCAN+rVV10 single point with Bader charges (12 atoms, 96 k-points, spin-polarised): 26 s on 16 vCPUs (Intel Xeon)."]}}